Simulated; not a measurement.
{"formula": "Sn2GeF6", "space_group": "P-1", "property": "Seebeck coefficient against doping and temperature", "of": {"carriers": "electrons"}, "method": {"name": "Boltzmann equation at a constant relaxation time, on HSE06's bands with spin–orbit coupling, as our own script fitted them to its levels and r²SCAN's", "program": "The DFT code and BoltzTraP2 26.3.1", "known_error": "In our only tests with gaps over 1 eV in r²SCAN, on three oxides and TiCoSb, whose gaps reach 2.2 eV, it fell short of all 14 measured coefficients, typically by a third."}, "notes": ["BoltzTraP2 interpolated the bands from 473 k-points that symmetry leaves distinct, and misses further points near the edges by about 1 meV.", "Each mass is that of one parabolic band with as many electrons and the same conductivity or Seebeck coefficient.", "The values without an axis are for grains of all orientations side by side. In so low a symmetry the axes are the conductivity's principal ones, which are found anew at each doping and temperature.", "While one sign of carrier conducts, the coefficient depends on how the relaxation time changes with energy, and not on its length. The second set of values has scattering in proportion to the density of states, which in doped crystals missed measurements by more, nearly always falling short, and sometimes had the wrong sign.", "Doping only moves the Fermi level in the static crystal's bands, which is crude at 10²¹ per cm³. Phonon drag and polarons are left out, and whether the crystal can be so doped or so heated isn't calculated.", "The remaining notes are on the crystal's structure and ground state.", "The gap of a halide in r²SCAN is typically 25 to 35% too narrow, by our tests."], "structure": {"cell": {"a": 6.992, "b": 7.176, "c": 7.226, "alpha": 86.64, "beta": 85.49, "gamma": 62.11}, "sites": [["Sn", "2i", 0.0809, 0.0355, 0.2592], ["Sn", "2i", 0.4148, 0.3654, 0.2692], ["Ge", "2i", 0.2606, 0.2751, 0.8008], ["F", "2i", 0.1266, 0.3499, 0.2736], ["F", "2i", 0.1751, 1.0119, 0.5245], ["F", "2i", 0.2286, 0.6901, 0.2856], ["F", "2i", 0.3252, 0.442, 0.9493], ["F", "2i", 0.3317, 0.3984, 0.5909], ["F", "2i", 0.4404, 0.9372, 0.1949]], "relaxed_in": "r²SCAN", "starting_structure": "a calculated one from the Alexandria database"}, "values": {"net_doping_per_cm3": [1e+18, 1e+19, 1e+20, 1e+21], "seebeck_coefficient_microvolt_per_K": {"300 K": [-523, -326, -146, -48], "600 K": [-622, -424, -234, -82], "900 K": [-677, -479, -284, -108]}, "seebeck_coefficient_with_scattering_by_density_of_states_microvolt_per_K": {"300 K": [-475, -279, -98, -14], "600 K": [-555, -358, -166, -31], "900 K": [-608, -410, -216, -54]}, "seebeck_coefficient_by_axis_microvolt_per_K": {"best conducting": {"300 K": [-518, -322, -141, -43], "600 K": [-614, -416, -226, -74], "900 K": [-667, -469, -274, -96]}, "second": {"300 K": [-523, -327, -149, -47], "600 K": [-626, -429, -239, -93], "900 K": [-683, -485, -291, -126]}, "third": {"300 K": [-551, -353, -167, -67], "600 K": [-656, -459, -267, -96], "900 K": [-710, -512, -316, -120]}}, "conductivity_over_relaxation_time_1e18_per_ohm_m_s": {"300 K": [0.032, 0.32, 3.1, 24], "600 K": [0.029, 0.29, 2.8, 21], "900 K": [0.024, 0.24, 2.4, 19]}, "conductivity_over_relaxation_time_by_axis_1e18_per_ohm_m_s": {"best conducting": {"300 K": [0.067, 0.67, 6.4, 43], "600 K": [0.057, 0.56, 5.4, 38], "900 K": [0.046, 0.46, 4.4, 33]}, "second": {"300 K": [0.02, 0.2, 1.9, 16], "600 K": [0.018, 0.18, 1.7, 14], "900 K": [0.016, 0.16, 1.5, 13]}, "third": {"300 K": [0.0097, 0.099, 1.1, 12], "600 K": [0.011, 0.11, 1.1, 11], "900 K": [0.011, 0.11, 1.1, 10]}}, "fermi_level_above_the_conduction_band_bottom_eV": {"300 K": [-0.1, -0.03, 0.05, 0.22], "600 K": [-0.25, -0.13, 0.0, 0.21], "900 K": [-0.43, -0.25, -0.06, 0.18]}, "conductivity_mass_in_electron_masses": {"300 K": [0.87, 0.88, 0.91, 1.2], "600 K": [0.99, 0.99, 1.0, 1.3], "900 K": [1.2, 1.2, 1.2, 1.5]}, "seebeck_mass_in_electron_masses": {"300 K": [1.3, 1.3, 1.3, 1.6], "600 K": [1.4, 1.4, 1.4, 1.4], "900 K": [1.4, 1.4, 1.4, 1.3]}, "highest_power_factor_over_relaxation_time_1e10_W_per_m_K2_s": {"300 K": 6.8, "600 K": 19, "900 K": 26}, "doping_at_that_power_factor_per_cm3": {"300 K": 5e+20, "600 K": 4e+20, "900 K": 4e+20}, "seebeck_coefficient_at_that_power_factor_microvolt_per_K": {"300 K": -72, "600 K": -142, "900 K": -169}, "with_a_coefficient_of_at_least_100_microvolt_per_K": {"highest_power_factor_over_relaxation_time_1e10_W_per_m_K2_s": {"300 K": 6.7}, "doping_at_that_power_factor_per_cm3": {"300 K": 1e+20}, "seebeck_coefficient_at_that_power_factor_microvolt_per_K": {"300 K": -124}}, "gap_of_these_bands_eV": 4.32}, "ground_state": {"method": "r²SCAN", "program": "dft", "energy_above_hull_meV_per_atom": 34, "magnetic_order": "none"}, "notes_on_the_results": {"notes": ["The bands are r²SCAN's, corrected by a fit to HSE06's own levels at 40 k-points. Near the edges the fit misses a point that is left out of it by about 2 meV, on average.", "The bands have a gap of 4.32 eV, against a gap of 3.72 eV in r²SCAN with spin–orbit coupling.", "Within 0.3 eV of their bottom, the conduction bands have minima at the zone-boundary point k = (0.5, 0.5, 0) (one valley). Here k is in the reciprocal axes of the conventional cell. Valleys with a barrier of under 15 meV between them count as one.", "The highest power factor is sought among the dopings of 10¹⁷ to 10²¹ per cm³ that give the coefficient the carriers' own sign, and leave the Fermi level within 0.5 eV of the gap. At 300 K its coefficient is under 100 μV/K in size, so the carriers' own conduction of heat would leave a poor thermoelectric."]}, "run_times": {"this_property": ["r²SCAN+SOC single point with band energies, 10 runs (18 atoms, 36 k-points): from 22 s (bands at 12 k-points) to 74 s (bands at 73 k-points) on 16 vCPUs, summing to 7.7 min.", "Gaussian-process model of a hybrid's correction to the bands, 3 runs: 2 s each on 4 vCPUs (Intel Xeon), summing to 6 s.", "HSE06+SOC single point with band energies, 4 runs (18 atoms, 18 k-points, light settings): from 52 s (bands at 6 k-points) to 5.0 min (bands at 9 k-points) on 32 vCPUs (Intel Xeon), summing to 9.7 min.", "BoltzTraP2, band interpolation and Boltzmann transport (18 atoms, 8 bands, 473 irreducible k-points): 7 s on 4 vCPUs (Intel Xeon).", "BoltzTraP2, band interpolation and search for valleys (18 atoms, 8 bands, 473 irreducible k-points): 4 s on 4 vCPUs (Intel Xeon).", "Together these used 7.2 vCPU-hours."]}}